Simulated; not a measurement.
{"subject": "A step of wet etching: the Si–H bond of Si(SiH₃)(PH₂)(OH)–H, attacked in water by OH⁻, with 3 further water molecules", "context": "The cluster is a free molecule that stands for one site of silicon with phosphorus, with no lattice to hold it. The etchant is met in TMAH, KOH and ammonia baths. Clusters and etchants are crossed systematically, so this needn't be a workable etch, and one step's rate isn't a film's etch rate.", "cluster_smiles": "O[Si:1]([SiH3])(P)[H:2]", "etchant_smiles": "[OH-:3]", "numbered_atoms": "1 is the centre, 2 leaves it, and 3 or an atom like it attacks. Protons on N, O, S and halogens are free to move, so the names are of the starting forms.", "total_charge": -1, "method": {"search": "A learned potential (OrbMol-v2), with a correction for the solvent that we fitted to DFT, searched at random for the complexes, intermediates and saddles, with protons passing directly or by way of the other molecules. It kept only paths on which the named etchant breaks the named bond, though a water may bind the centre too, and which leave the cluster's other bonds whole. So an attack by another of the molecules, on another bond or on a capping group may be faster. Most of that search ran on a quicker network that we taught to copy the potential, which then refined the lowest. All structures are closed shells, so no path by way of radicals, or of the solid's own electrons and holes, was searched.", "structures_and_vibrations": "B3LYP-D4 in PySCF, in a C-PCM continuum of water with SMD's radii (but at least 2 Å for metals), then converged the lowest candidates, followed each saddle downhill to both its ends by relaxations in short steps, and gave the vibrations, by differences of its forces. Its basis is def2-SVP on H to F, and def2-TZVP on heavier atoms without the main groups' f functions, with diffuse functions on N, chalcogens and halogens. Every structure, vibration and energy here is from DFT or beyond. ", "energies": "Final energies are single points by PySCF, in the def2-TZVPD basis with density fitting, in SMD's continuum of water at 25 °C, with SMD18's radii for Br and I and at least 2 Å for each metal. Elements past Kr have def2's scalar-relativistic core potentials, and there is no other relativity, no spin–orbit coupling and no counterpoise correction. The second continuum is C-PCM, with 1.2 times the van der Waals radii (1.32 Å for H, and at least 2.4 Å for metals) and no surface tensions. The values in a vacuum are on the same structures. There most ions with two or more negative charges don't bind their last electrons, which only the basis holds in. CCSD(T) is a composite estimate of its basis limit in a vacuum, with ωB97M-V's solvation energy added: Hartree–Fock in quadruple zeta, MP2's correlation extrapolated from triple and quadruple zeta (both by PySCF), and Psi4's DLPNO-CCSD(T) less its local MP2 in triple zeta, with its normal cut-offs, but for a tight one on pairs and looser ones on triples. The bases are jun-cc-pV(n+d)Z for H, B to F and Al to Cl, cc-pwCVnZ for the d block, and aug-cc-pwCVnZ less its highest diffuse shell for the heavier p block, with core potentials from Cu on. The d block's outer cores and the heavier p block's d shells are correlated, and other cores are frozen. On 14 small reactions of ours, the local approximation was 0.014 eV (0.6% of their mean size) from canonical CCSD(T) on average, and at most 0.04 eV (3%), and bound every complex a little too weakly.", "charges_and_bond_orders": "Charges, Wiberg's bond orders (both in intrinsic atomic orbitals) and frontier levels are ωB97M-V's in SMD. Atoms are numbered by their lines in that point's own structure, and angles are in degrees.", "free_energies": "A free energy adds to each method's energy the zero-point and thermal terms of a rigid rotor and harmonic oscillator, with Grimme's free-rotor entropy for soft modes, at 1 mol/L. Each state is the lowest arrangement that was found for it, with no symmetry number or entropy of conformers, so values are for one bond. Changes of conformer and of hydrogen bonds, the moves of protons away from an intermediate's centre or within the reactants' and products' complexes, and a metal's uptake of water are all taken to be fast.", "barriers_and_rates": "The barrier is the largest rise in free energy along the path, from the separate reactants, their complex, or any intermediate that is reached before that rise's top. B3LYP-D4, with estimated thermal terms, judges which minima off the path are so reached. But where such a minimum seemed deep enough to raise the barrier, and its way in lay within about 30 kJ/mol of that top, ωB97M-V at 25 °C settles it for all methods. Every method's barrier is along the path that is lowest by ωB97M-V, which needn't be its own lowest. Rates are Eyring's, with no tunnelling or recrossing. The continuum is that of pure water at 25 °C at every temperature, which is a rough stand-in for a hot or concentrated bath, and its own entropy is counted in the energy. Bringing molecules together costs a gas's entropy here, so a barrier from the separate reactants probably grows too fast with temperature, by roughly 15 kJ/mol in 100 K, and these rates give no reliable activation energy."}, "known_errors": "These calculations missed their check against measurements, in every method. On 31 measured rates of molecules in water, ωB97M-V's barriers are 13 kJ/mol (17%) off on average, which is over a hundredfold in rate. It orders 49 of 53 clearly different pairs of molecules' rates rightly, but its differences are about as far off as the measured ones are large. Against 19 etch rates of Si, Ge and their compounds, each taken as one site's barrier, it's 27 kJ/mol (30%) off, and orders only 16 of 21 clear pairs rightly, so it doesn't predict selectivities. Its 22 activation energies are 30 kJ/mol (51%) too low on average. No molecule tested an oxidation, fluoride's attack on Si, or any bond of Si or Ge but Si–O, and nothing tested HfO₂, ZrO₂, a low-k film or any III–V compound but AlN. For Si–Si and Si–H bonds, ωB97M-V's barriers are 4 kJ/mol (5%) off on average against five etch rates of silicon, in baths with no oxidant. Water's own path also runs in such a bath, so a barrier above water's doesn't mean that this etchant slows the step. In our own tests, three new searches in place of the one, with an earlier and less thorough way of following them up, moved 102 barriers by 4 kJ/mol (6%) on average, 13 of them by over 10, and by at most 26. Converging and vibrating the structures again in a triple-zeta basis on every atom moved 21 smaller cases' barriers by 1.2 kJ/mol (1.4%) on average, and by at most 4. The forces leave out the grid's response. Adding it, on a finer grid, moved 34 structures' free energies by 0.3 kJ/mol on average (0.4% of a typical barrier), and by at most 3.", "separate_reactants": {"about": "The zero of every level is the cluster alone at 1 mol/L, and the etchant together with its waters at 1 mol/L, each in the continuum.", "cluster": {"centre": "Si2", "centre's_charge": 0.83, "centre's_neighbours": [{"atoms": "Si2–H6", "group": "H, which leaves", "length_ang": 1.489, "bond_order": 0.89, "charge": -0.17}, {"atoms": "Si2–O1", "group": "OH", "length_ang": 1.669, "bond_order": 0.74, "charge": -0.91, "hydrogen_bonds_accepted": 0, "angle_from_the_leaving_atom": 110}, {"atoms": "Si2–Si3", "group": "SiH₃", "length_ang": 2.346, "bond_order": 0.97, "charge": 0.37, "angle_from_the_leaving_atom": 111}, {"atoms": "Si2–P4", "group": "PH₂", "length_ang": 2.266, "bond_order": 0.98, "charge": -0.17, "angle_from_the_leaving_atom": 106}], "highest_filled_eV": -9.307, "lowest_empty_eV": 0.944}, "etchant_with_its_waters": {"molecules": "OH⁻ + 3 H₂O", "highest_filled_eV": -9.85}}, "mechanism": "associative: the centre takes a new group, and the bond breaks afterwards", "lowest_path_found": [{"point": "the reactants' complex", "molecules": "Si₂H₆PO⁻ + 4 H₂O", "free_energy_at_25_C_kJ_per_mol": {"ωB97M-V": -16.4, "PBE0-D3(BJ)": -18.8, "r²SCAN-D4": -22.0, "LC-ωPBE-D3(BJ)": -12.9, "CCSD(T)": -21.0, "ωB97M-V in C-PCM": -20.0}, "energy_without_thermal_terms_by_ωB97M-V_kJ_per_mol": -76.5, "centre": "Si2", "centre's_charge": 0.87, "centre's_neighbours": [{"atoms": "Si2–H5", "group": "H, which leaves", "length_ang": 1.499, "bond_order": 0.87, "charge": -0.2}, {"atoms": "Si2–O1", "group": "O", "length_ang": 1.613, "bond_order": 0.9, "charge": -1.02, "hydrogen_bonds_accepted": 3, "angle_from_the_leaving_atom": 113}, {"atoms": "Si2–Si3", "group": "SiH₃", "length_ang": 2.356, "bond_order": 0.92, "charge": 0.3, "angle_from_the_leaving_atom": 108}, {"atoms": "Si2–P4", "group": "PH₂", "length_ang": 2.291, "bond_order": 0.9, "charge": -0.21, "angle_from_the_leaving_atom": 104}]}, {"point": "saddle 1", "what": "Between the two ends of its descents, Si2–O9 forms and H10 moves from O9 to O1.", "unstable_mode_per_cm": "131i", "that_mode_mostly_changes": ["Si2–O9"], "free_energy_at_25_C_kJ_per_mol": {"ωB97M-V": 35.8, "PBE0-D3(BJ)": 40.1, "r²SCAN-D4": 33.2, "LC-ωPBE-D3(BJ)": 42.6, "CCSD(T)": 40.3, "ωB97M-V in C-PCM": 31.7}, "energy_without_thermal_terms_by_ωB97M-V_kJ_per_mol": -36.6, "centre": "Si2", "centre's_charge": 0.85, "centre's_neighbours": [{"atoms": "Si2–H5", "group": "H, which leaves", "length_ang": 1.507, "bond_order": 0.85, "charge": -0.22}, {"atoms": "Si2–O1", "group": "OH", "length_ang": 1.681, "bond_order": 0.72, "charge": -0.91, "hydrogen_bonds_accepted": 0, "angle_from_the_leaving_atom": 97}, {"atoms": "Si2–Si3", "group": "SiH₃", "length_ang": 2.339, "bond_order": 0.94, "charge": 0.34, "angle_from_the_leaving_atom": 106}, {"atoms": "Si2–P4", "group": "PH₂", "length_ang": 2.273, "bond_order": 0.93, "charge": -0.18, "angle_from_the_leaving_atom": 100}, {"atoms": "Si2–O9", "group": "OH", "length_ang": 2.453, "bond_order": 0.15, "charge": -0.91, "hydrogen_bonds_accepted": 2, "angle_from_the_leaving_atom": 175}]}, {"point": "intermediate 1", "what": "an adduct", "molecules": "Si₂H₈PO₂⁻ + 3 H₂O", "free_energy_at_25_C_kJ_per_mol": {"ωB97M-V": -0.5, "PBE0-D3(BJ)": 5.0, "r²SCAN-D4": 1.4, "LC-ωPBE-D3(BJ)": 8.7, "CCSD(T)": -0.6, "ωB97M-V in C-PCM": -5.5}, "energy_without_thermal_terms_by_ωB97M-V_kJ_per_mol": -71.3, "centre": "Si2", "centre's_charge": 1.01, "centre's_neighbours": [{"atoms": "Si2–H5", "group": "H, which leaves", "length_ang": 1.495, "bond_order": 0.85, "charge": -0.21}, {"atoms": "Si2–O1", "group": "OH", "length_ang": 1.709, "bond_order": 0.67, "charge": -0.88, "hydrogen_bonds_accepted": 1, "angle_from_the_leaving_atom": 118}, {"atoms": "Si2–Si3", "group": "SiH₃", "length_ang": 2.354, "bond_order": 0.92, "charge": 0.28, "angle_from_the_leaving_atom": 119}, {"atoms": "Si2–P4", "group": "PH₂", "length_ang": 2.523, "bond_order": 0.63, "charge": -0.41, "angle_from_the_leaving_atom": 85}, {"atoms": "Si2–O6", "group": "OH", "length_ang": 1.797, "bond_order": 0.49, "charge": -0.87, "hydrogen_bonds_accepted": 2, "angle_from_the_leaving_atom": 94}]}, {"point": "saddle 2", "what": "Between the two ends of its descents, Si2–H5 breaks.", "unstable_mode_per_cm": "300i", "that_mode_mostly_changes": ["Si2–H5"], "free_energy_at_25_C_kJ_per_mol": {"ωB97M-V": 37.1, "PBE0-D3(BJ)": 34.8, "r²SCAN-D4": 29.2, "LC-ωPBE-D3(BJ)": 43.3, "CCSD(T)": 44.2, "ωB97M-V in C-PCM": 31.4}, "energy_without_thermal_terms_by_ωB97M-V_kJ_per_mol": -22.7, "centre": "Si2", "centre's_charge": 1.15, "centre's_neighbours": [{"atoms": "Si2–H5", "group": "H, which leaves", "length_ang": 2.198, "bond_order": 0.21, "charge": -0.43}, {"atoms": "Si2–O1", "group": "OH", "length_ang": 1.673, "bond_order": 0.71, "charge": -0.89, "hydrogen_bonds_accepted": 1, "angle_from_the_leaving_atom": 84}, {"atoms": "Si2–Si3", "group": "SiH₃", "length_ang": 2.327, "bond_order": 0.91, "charge": 0.3, "angle_from_the_leaving_atom": 69}, {"atoms": "Si2–P4", "group": "PH₂", "length_ang": 2.311, "bond_order": 0.81, "charge": -0.25, "angle_from_the_leaving_atom": 178}, {"atoms": "Si2–O7", "group": "OH", "length_ang": 1.665, "bond_order": 0.74, "charge": -0.92, "hydrogen_bonds_accepted": 0, "angle_from_the_leaving_atom": 85}], "other_imaginary_modes_counted_as_real_per_cm": ["13i"]}, {"point": "intermediate 2", "what": "an intermediate with the bond broken and a new group on the centre", "molecules": "Si₂H₇PO₂ + H⁻ + 3 H₂O", "free_energy_at_25_C_kJ_per_mol": {"ωB97M-V": 20.3, "PBE0-D3(BJ)": 16.1, "r²SCAN-D4": 7.1, "LC-ωPBE-D3(BJ)": 28.3, "CCSD(T)": 28.2, "ωB97M-V in C-PCM": 12.7}, "energy_without_thermal_terms_by_ωB97M-V_kJ_per_mol": -41.2, "centre": "Si2", "centre's_charge": 1.22, "centre's_neighbours": [{"atoms": "Si2–H5", "group": "H, which leaves", "length_ang": 3.457, "bond_order": 0, "charge": -0.53}, {"atoms": "Si2–O1", "group": "OH", "length_ang": 1.642, "bond_order": 0.79, "charge": -0.96, "hydrogen_bonds_accepted": 0, "angle_from_the_leaving_atom": 37}, {"atoms": "Si2–Si3", "group": "SiH₃", "length_ang": 2.354, "bond_order": 0.88, "charge": 0.27, "angle_from_the_leaving_atom": 97}, {"atoms": "Si2–P4", "group": "PH₂", "length_ang": 2.266, "bond_order": 0.92, "charge": -0.18, "angle_from_the_leaving_atom": 142}, {"atoms": "Si2–O7", "group": "OH", "length_ang": 1.656, "bond_order": 0.75, "charge": -0.94, "hydrogen_bonds_accepted": 0, "angle_from_the_leaving_atom": 86}]}, {"point": "saddle 3", "what": "Between the two ends of its descents, H10 moves from O1 to H5.", "unstable_mode_per_cm": "994i", "that_mode_mostly_changes": ["H5–H10", "O1–H10"], "free_energy_at_25_C_kJ_per_mol": {"ωB97M-V": 20.3, "PBE0-D3(BJ)": 13.6, "r²SCAN-D4": 2.7, "LC-ωPBE-D3(BJ)": 27.8, "CCSD(T)": 27.4, "ωB97M-V in C-PCM": 13.3}, "energy_without_thermal_terms_by_ωB97M-V_kJ_per_mol": -37.4, "centre": "Si2", "centre's_charge": 1.21, "centre's_neighbours": [{"atoms": "Si2–H5", "group": "H, which leaves", "length_ang": 3.411, "bond_order": 0, "charge": -0.45}, {"atoms": "Si2–O1", "group": "OH", "length_ang": 1.624, "bond_order": 0.86, "charge": -1.0, "hydrogen_bonds_accepted": 0, "angle_from_the_leaving_atom": 34}, {"atoms": "Si2–Si3", "group": "SiH₃", "length_ang": 2.349, "bond_order": 0.92, "charge": 0.32, "angle_from_the_leaving_atom": 141}, {"atoms": "Si2–P4", "group": "PH₂", "length_ang": 2.285, "bond_order": 0.84, "charge": -0.23, "angle_from_the_leaving_atom": 100}, {"atoms": "Si2–O6", "group": "OH", "length_ang": 1.66, "bond_order": 0.74, "charge": -0.94, "hydrogen_bonds_accepted": 0, "angle_from_the_leaving_atom": 85}], "other_changing_bonds": [{"atoms": "O1–H10", "length_ang": 1.146, "bond_order": 0.48}, {"atoms": "H5–H10", "length_ang": 1.114, "bond_order": 0.39}]}, {"point": "the products' complex", "molecules": "Si₂H₆PO₂⁻ + H₂ + 3 H₂O", "free_energy_at_25_C_kJ_per_mol": {"ωB97M-V": -89.4, "PBE0-D3(BJ)": -81.8, "r²SCAN-D4": -96.0, "LC-ωPBE-D3(BJ)": -82.2, "CCSD(T)": -91.5, "ωB97M-V in C-PCM": -95.6}, "energy_without_thermal_terms_by_ωB97M-V_kJ_per_mol": -131.8, "centre": "Si2", "centre's_charge": 1.21, "centre's_neighbours": [{"atoms": "Si2–H5", "group": "H₂, which leaves", "length_ang": 4.285, "bond_order": 0, "charge": 0.01}, {"atoms": "Si2–O1", "group": "OH", "length_ang": 1.67, "bond_order": 0.72, "charge": -0.95, "hydrogen_bonds_accepted": 0}, {"atoms": "Si2–Si3", "group": "SiH₃", "length_ang": 2.356, "bond_order": 0.9, "charge": 0.28}, {"atoms": "Si2–P4", "group": "PH₂", "length_ang": 2.291, "bond_order": 0.83, "charge": -0.26}, {"atoms": "Si2–O6", "group": "O", "length_ang": 1.599, "bond_order": 0.96, "charge": -1.07, "hydrogen_bonds_accepted": 2}]}], "barrier": {"at_25_C_kJ_per_mol": {"ωB97M-V": 53.5, "PBE0-D3(BJ)": 58.9, "r²SCAN-D4": 55.3, "LC-ωPBE-D3(BJ)": 56.2, "CCSD(T)": 65.2, "ωB97M-V in C-PCM": 51.7}, "range_over_the_methods_kJ_per_mol": 13.5, "that_range_as_percent_of_ωB97M-V's_barrier": 25, "by_ωB97M-V_it_runs": "from the reactants' complex to saddle 2", "its_parts_by_ωB97M-V_kJ_per_mol": {"energy_in_a_vacuum": 40.2, "the_continuum": 13.5, "zero_point_energy": -6.8, "thermal_enthalpy": -3.8, "minus_T_times_entropy": 10.4}, "the_same_rise_by_the_structures'_B3LYP-D4_kJ_per_mol": 77.8}, "rates": [{"celsius": 25, "barrier_by_ωB97M-V_kJ_per_mol": 53.5, "log10_of_the_rate_per_second_with_1_mol_per_L_of_etchant": {"ωB97M-V": 3.4, "PBE0-D3(BJ)": 2.5, "r²SCAN-D4": 3.1, "LC-ωPBE-D3(BJ)": 2.9, "CCSD(T)": 1.4, "ωB97M-V in C-PCM": 3.7}, "log10_of_the_dilute_rate_constant_from_the_separate_reactants_by_ωB97M-V_L_per_mol_s": 6.3}, {"celsius": 80, "barrier_by_ωB97M-V_kJ_per_mol": 54.9, "log10_of_the_rate_per_second_with_1_mol_per_L_of_etchant": {"ωB97M-V": 4.7, "PBE0-D3(BJ)": 3.8, "r²SCAN-D4": 4.4, "LC-ωPBE-D3(BJ)": 4.3, "CCSD(T)": 3.0, "ωB97M-V in C-PCM": 4.9}}], "another_path": {"mechanism": "associative: the centre takes a new group, and the bond breaks afterwards", "points": ["the reactants' complex", "saddle 1", "intermediate 1", {"point": "saddle 4", "what": "Between the two ends of its descents, Si2–H5 breaks, H16 moves from O6 to O9 and H21 moves from O9 to H5.", "unstable_mode_per_cm": "1206i", "that_mode_mostly_changes": ["H5–H21", "O9–H21"], "free_energy_at_25_C_kJ_per_mol": {"ωB97M-V": 43.1, "PBE0-D3(BJ)": 40.5, "r²SCAN-D4": 30.3, "LC-ωPBE-D3(BJ)": 49.2, "CCSD(T)": 52.7, "ωB97M-V in C-PCM": 35.5}, "energy_without_thermal_terms_by_ωB97M-V_kJ_per_mol": -14.7, "centre": "Si2", "centre's_charge": 1.14, "centre's_neighbours": [{"atoms": "Si2–H5", "group": "H₂, which leaves", "length_ang": 2.233, "bond_order": 0.16, "charge": -0.38}, {"atoms": "Si2–O1", "group": "OH", "length_ang": 1.689, "bond_order": 0.68, "charge": -0.93, "hydrogen_bonds_accepted": 0, "angle_from_the_leaving_atom": 172}, {"atoms": "Si2–Si3", "group": "SiH₃", "length_ang": 2.332, "bond_order": 0.93, "charge": 0.32, "angle_from_the_leaving_atom": 70}, {"atoms": "Si2–P4", "group": "PH₂", "length_ang": 2.27, "bond_order": 0.91, "charge": -0.2, "angle_from_the_leaving_atom": 74}, {"atoms": "Si2–O6", "group": "OH", "length_ang": 1.671, "bond_order": 0.71, "charge": -0.91, "hydrogen_bonds_accepted": 1, "angle_from_the_leaving_atom": 86}], "other_changing_bonds": [{"atoms": "H5–H21", "length_ang": 1.06, "bond_order": 0.43}, {"atoms": "O9–H21", "length_ang": 1.189, "bond_order": 0.45}]}, "the products' complex"], "barrier_at_25_C_kJ_per_mol": {"ωB97M-V": 59.5, "PBE0-D3(BJ)": 59.3, "r²SCAN-D4": 55.3, "LC-ωPBE-D3(BJ)": 62.2, "CCSD(T)": 73.7, "ωB97M-V in C-PCM": 55.5}}, "net_reaction": {"about": "That bond's reaction with the neutral reagent, between separate molecules in the continuum with no explicit water, each at 1 mol/L but for water, which is pure. Against eight measured equilibria, ωB97M-V's net reactions are 28 kJ/mol (109%) too favourable for the four in which HF replaces a borate's OH, and 6 (47%) off on average for the rest.", "smiles": "O + O[SiH]([SiH3])P >> O[Si](O)([SiH3])P + [H][H]", "free_energy_at_25_C_kJ_per_mol": {"ωB97M-V": -79.2, "PBE0-D3(BJ)": -71.3, "r²SCAN-D4": -83.9, "LC-ωPBE-D3(BJ)": -75.1, "CCSD(T)": -77.6, "ωB97M-V in C-PCM": -86.7}, "energy_without_thermal_terms_by_ωB97M-V_kJ_per_mol": -67.0}, "starts_in_the_search": 8407, "series": ["Si(SiH₃)(OH)R–H, in which what changes is the group R on the centre", "Si(SiH₃)(PH₂)(OH)–H with each etchant"], "structures_ang": {"the separate cluster": ["O -1.506 -0.118 1.108", "Si 0.086 -0.222 0.619", "Si 0.532 1.762 -0.550", "P 0.553 -2.002 -0.704", "H -1.890 -0.876 1.577", "H 0.977 -0.358 1.804", "H 1.969 1.801 -0.930", "H 0.224 2.951 0.287", "H -0.291 1.823 -1.787", "H -0.563 -1.811 -1.563", "H -0.093 -2.950 0.138"], "the reactants' complex": ["O 0.302 -0.207 0.158", "Si 0.215 1.392 0.352", "Si 0.674 2.568 -1.637", "P -1.862 1.998 1.103", "H 1.140 1.905 1.415", "O 0.932 -1.170 -2.235", "O 1.853 -1.749 1.619", "O -1.856 -1.712 0.394", "O -0.297 -3.550 1.854", "H 0.152 -1.027 -2.789", "H -0.308 2.202 -2.698", "H 2.035 2.301 -2.185", "H 0.566 4.040 -1.422", "H -1.622 3.399 1.033", "H -2.507 1.926 -0.162", "H 0.679 -0.800 -1.340", "H 2.561 -2.060 1.036", "H 1.300 -1.129 1.051", "H -1.062 -1.102 0.304", "H -2.479 -1.227 0.955", "H 0.525 -3.011 1.826", "H -0.940 -2.986 1.368"], "saddle 1": ["O -1.738 2.143 -0.203", "Si -0.685 1.625 1.001", "Si 1.581 2.156 0.779", "P -1.142 -0.426 1.870", "H -1.216 2.510 2.099", "O 1.746 -1.656 -0.520", "O -0.371 -3.462 -0.832", "O -1.950 -1.282 -1.647", "O 0.023 0.241 -0.897", "H -1.579 1.627 -1.012", "H 2.445 0.967 1.004", "H 2.028 3.195 1.757", "H 1.885 2.697 -0.576", "H 0.128 -1.022 1.673", "H -0.903 -0.053 3.221", "H 2.068 -1.568 0.388", "H -1.014 -2.786 -1.144", "H 0.440 -2.927 -0.670", "H -1.188 -0.651 -1.399", "H -2.015 -1.235 -2.612", "H 0.356 0.780 -1.629", "H 1.098 -0.873 -0.647"], "intermediate 1": ["O 0.842 1.385 1.162", "Si 0.917 -0.206 0.543", "Si 0.450 -0.688 -1.713", "P 3.312 0.103 -0.188", "H 1.469 -1.285 1.418", "O -0.781 -0.500 1.054", "O -2.873 0.716 -0.167", "O -1.644 -3.031 0.470", "O -1.149 2.953 -0.062", "H 1.685 1.853 1.070", "H -0.988 -0.826 -2.093", "H 1.116 -1.965 -2.103", "H 1.023 0.370 -2.595", "H 3.835 0.514 1.073", "H 3.300 1.421 -0.734", "H -0.939 -0.360 2.002", "H -2.122 0.226 0.262", "H -2.933 0.339 -1.058", "H -0.931 -3.622 0.752", "H -1.321 -2.125 0.701", "H -0.426 2.461 0.387", "H -1.841 2.267 -0.181"], "saddle 2": ["O -0.080 1.404 0.127", "Si 0.732 -0.057 0.076", "Si 0.106 -1.524 -1.618", "P 2.822 0.808 -0.398", "H -1.256 -0.918 0.453", "O 0.855 3.947 -0.390", "O 1.133 -0.726 1.548", "O -1.098 -2.151 2.533", "O -2.812 0.935 0.445", "H -1.061 1.378 0.212", "H -0.126 -2.886 -1.064", "H 1.109 -1.693 -2.723", "H -1.147 -1.054 -2.271", "H 3.423 -0.444 -0.705", "H 2.544 1.130 -1.755", "H 0.539 3.032 -0.205", "H -3.270 0.931 -0.410", "H 0.448 -1.273 1.990", "H -1.047 -3.094 2.309", "H -1.325 -1.694 1.658", "H 1.816 3.895 -0.279", "H -2.307 0.056 0.469"], "intermediate 2": ["O 0.183 2.120 -0.118", "Si 1.451 1.080 -0.214", "Si 1.035 -0.627 -1.781", "P 3.263 2.318 -0.778", "H -1.781 1.362 0.981", "O -2.815 -0.487 -0.315", "O 1.815 0.410 1.255", "O -0.494 -0.333 2.410", "O -1.626 -2.524 1.076", "H -0.693 1.787 0.341", "H -0.098 -1.509 -1.388", "H 2.241 -1.487 -1.944", "H 0.714 -0.048 -3.116", "H 4.092 1.195 -1.053", "H 2.861 2.495 -2.131", "H -2.478 -0.418 -1.221", "H -2.110 -1.861 0.520", "H 1.025 0.049 1.748", "H -0.829 -1.184 2.044", "H -1.043 0.350 1.928", "H -2.397 0.293 0.174", "H -2.315 -2.980 1.582"], "saddle 3": ["O -0.612 -0.194 1.525", "Si 0.101 -1.295 0.568", "Si -0.113 -3.456 1.463", "P -0.815 -1.168 -1.522", "H -0.016 1.986 1.494", "O 1.727 -1.024 0.370", "O 0.306 2.009 -2.354", "O -1.396 2.937 -0.392", "O 2.000 1.634 -0.136", "H -0.313 0.912 1.495", "H 0.492 -3.572 2.820", "H 0.542 -4.465 0.584", "H -1.552 -3.823 1.575", "H -0.372 -2.440 -1.976", "H -2.118 -1.600 -1.158", "H 1.954 -0.084 0.133", "H -0.342 2.418 -1.729", "H -0.011 1.089 -2.431", "H -1.427 3.897 -0.262", "H -0.877 2.591 0.390", "H 1.310 1.872 0.533", "H 1.533 1.777 -0.991"], "the products' complex": ["O -1.228 0.324 1.076", "Si -0.635 -0.183 -0.401", "Si -1.110 -2.489 -0.461", "P -1.877 0.940 -1.965", "H 1.570 -1.565 3.003", "O 0.910 0.148 -0.648", "O 1.644 2.582 -0.068", "O -0.549 2.958 1.503", "O 2.698 -1.762 -0.335", "H -1.058 1.276 1.289", "H -2.570 -2.757 -0.313", "H -0.414 -3.263 0.607", "H -0.693 -3.073 -1.768", "H -1.479 0.144 -3.074", "H -3.098 0.243 -1.752", "H 2.014 -1.032 -0.443", "H 1.638 3.095 -0.889", "H 1.388 1.638 -0.339", "H -1.170 3.553 1.057", "H 0.256 2.941 0.921", "H 1.125 -1.705 2.402", "H 2.636 -2.014 0.597"], "saddle 4": ["O -1.850 1.533 -1.707", "Si -1.181 0.210 -0.897", "Si -1.719 0.637 1.332", "P -2.208 -1.618 -1.768", "H -0.541 -1.502 0.386", "O 0.436 0.365 -1.288", "O 2.770 0.258 1.907", "O 1.804 2.329 0.257", "O 1.691 -1.487 0.185", "H -1.763 1.545 -2.673", "H -2.406 1.948 1.559", "H -0.502 0.649 2.185", "H -2.640 -0.416 1.840", "H -2.525 -1.070 -3.046", "H -1.033 -2.278 -2.207", "H 1.028 -0.338 -0.915", "H 2.405 -0.463 1.323", "H 2.259 0.198 2.727", "H 1.300 1.766 -0.366", "H 2.168 1.677 0.897", "H 0.515 -1.572 0.338", "H 1.992 -2.372 -0.071"]}, "run_times": ["search by a learned potential (OrbMol-v2) plus a model of solvation, 4 runs (11 to 22 atoms): 25 to 1,738 s each on 16 vCPUs (AMD EPYC, Intel Xeon).", "convergence of saddles, with the descents to their ends, by B3LYP-D4 in C-PCM water, in PySCF, 4 runs (22 atoms): 359 to 551 s each on 8 vCPUs (AMD EPYC, Intel Xeon).", "relaxation of the lowest candidates by B3LYP-D4 in C-PCM water, in PySCF, 5 runs (22 atoms): 34 to 585 s each on 8 vCPUs (AMD EPYC).", "vibrations by B3LYP-D4 in C-PCM water, in PySCF, 8 runs (22 atoms): 320 to 484 s each on 16 vCPUs (AMD EPYC, Intel Xeon).", "relaxation of the lowest candidates by B3LYP-D4 in C-PCM water, in PySCF, 5 runs (2 to 12 atoms): 12 to 145 s each on 4 vCPUs (AMD EPYC).", "vibrations by B3LYP-D4 in C-PCM water, in PySCF, 5 runs (2 to 12 atoms): 4 to 288 s each on 4 vCPUs (AMD EPYC).", "search by a learned potential (OrbMol-v2) plus a model of solvation, 2 runs (2 to 3 atoms): 10 to 13 s each on 4 vCPUs (AMD EPYC).", "def2-TZVPD single points in PySCF, in four functionals in SMD water, and in ωB97M-V also in C-PCM and a vacuum, 13 runs (2 to 22 atoms): 5 to 536 s each on 4 vCPUs (AMD EPYC)."]}